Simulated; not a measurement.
{"formula": "SiO2", "space_group": "P6/mcc", "property": "lattice thermal conductivity", "of": {"temperature_K": 300}, "method": {"name": "harmonic phonons by finite displacements in r²SCAN", "program": "Our DFT code for the forces and phonopy 4.13 for the interpolation, with our own scripts for the force constants and sums", "known_error": "In our tests of r²SCAN, 11 of 136 crystals with a measured structure had an imaginary mode, and in 7 crystals whose lowest mode was at 20i to 73i cm⁻¹, VASP's lay within 9 cm⁻¹ of it."}, "notes": ["The remaining notes are on the crystal's structure and ground state.", "The gap in r²SCAN is typically 20 to 30% too narrow, by our tests."], "caution": "Some of these results are doubtful; see the notes after them.", "structure": {"cell": {"a": 13.808, "c": 8.553}, "sites": [["Si", "24m", 0.1229, 0.4558, 0.1874], ["O", "12j", 0.3669, 0, 0.25], ["O", "12k", 0.2096, 0.4192, 0.25], ["O", "12k", 0.4202, 0.8404, 0.25], ["O", "12l", 0.1223, 0.4564, 0]], "relaxed_in": "r²SCAN", "starting_structure": "a calculated one from the Materials Project"}, "values": {"conductivity_W_per_m_K": null}, "ground_state": {"method": "r²SCAN", "program": "our DFT code", "energy_above_hull_meV_per_atom": 21, "magnetic_order": "none"}, "notes_on_the_results": {"notes": ["No conductivity was calculated, since the Boltzmann equation needs every phonon to be real.", "There are imaginary modes at 4 of the 4 wavevectors that were calculated. The lowest calculated mode is 66i cm⁻¹ at Γ. It has 99% of its kinetic energy on O. O moves furthest. So the crystal would distort at 0 K, unless zero-point motion prevents it. Heat can make such a structure stable, which harmonic phonons can't show.", "The remaining notes are on the crystal's structure and ground state.", "The crystal lies 21 meV per atom above another structure of this formula, a measured one (COD 9005017) in space group P3_221."]}, "run_times": {"this_property": ["Our DFT code, r²SCAN single point, 89 runs: from 18 s (72 atoms, 16 k-points) to 1.7 min (144 atoms, 8 k-points) on 16 vCPUs (AMD EPYC), summing to 91 min.", "Our DFT code, r²SCAN DFPT permittivity and Born charges with their ground state (72 atoms, 12 k-points, further k-points of its own for the field's response): 52 s on 16 vCPUs (AMD EPYC).", "phonopy, phonon spectrum and thermal properties from given force constants (72 atoms): 17 s on 4 vCPUs (AMD EPYC).", "phonopy, phonon density of states from given force constants (72 atoms): 6 s on 4 vCPUs (AMD EPYC).", "Together these used 25 vCPU-hours."]}}